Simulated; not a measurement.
{"defect": "a vacancy of O", "passivant": "Cl", "place": "0.0 Å into the bixbyite In₂O₃ from interface 1, bixbyite In₂O₃(001) under amorphous Al₂O₃", "stack": "amorphous Al₂O₃ on bixbyite In₂O₃(001)", "series": ["the passivants of one O vacancy (at O172, a vacancy of O) in a stack of amorphous Al₂O₃ on bixbyite In₂O₃(001), by the passivant", "Cl at the O vacancy of bixbyite In₂O₃ in a stack of amorphous Al₂O₃ on bixbyite In₂O₃(001), by its depth at interface 1, bixbyite In₂O₃(001) under amorphous Al₂O₃"], "model": "The clean cell has 230 atoms and is 10.2 × 10.2 Å in the plane. It repeats 15 Å of bixbyite In₂O₃ and 12 Å of amorphous Al₂O₃, with no vacuum. The periodic stack has 15 Å of bixbyite In₂O₃(001), at its own lattice, and 12 Å of amorphous Al₂O₃, with two abrupt interfaces and no hydrogen. The glass was melted and quenched between the crystal's faces, with springs to keep the crystal whole, on the learned potential NEP89, and then annealed on the learned potential PET-MAD, while a restraint kept the layers from polarising along the normal. This one was chosen from 8 that r²SCAN relaxed, by their energies, gaps, built-in fields and odd coordinations. r²SCAN aged it by keeping whichever of 140 local disturbances lowered it, and relaxed its atoms and its period. It is one model of many possible local structures. The disorder of so small a cell leaves a built-in field of about 0.5 V/nm in the film, in HSE06, which shifts its levels with depth.", "method": "Plane-wave PAW DFT in our DFT code, with waves that fade out about a cutoff of 510 eV and end at 561, the one k-point (¼, ¼, ¼) and 0.01 eV of Gaussian smearing. The meta-GGA r²SCAN and the screened hybrid HSE06 each relaxed all the atoms, at a fixed lattice. The learned potential PET-MAD, which knows no charge, relaxed 44 starts of the bare defect and 46 with the passivant, and proposed their forms. Rough neutral single points, and then the relaxed states' orbitals, suggested which charges could be stable with the Fermi level between about -0.2 and 4.2 eV on HSE06's scale below. No charge past ±4 was tried, nor past ±2 in a cell that differs from the clean one only by an O atom or an added H. r²SCAN relaxed the likeliest forms, and any that were built by rule, with the charge +2, +1 or 0 when bare and +1 or 0 with the passivant. In each charge that the bare defect or the passivated one held, it also relaxed any new form among the lowest two that another learned potential found from those forms and 32 or more distortions. For the bare and the passivated defect that search had two rounds, whose starts and forms are counted together, repeats included. The second had more and other distortions, and handed up to twice as many forms to r²SCAN. HSE06 relaxed the lowest of them, and further starts. Each charge's lowest state was then solved again with a free spin and a search for lower electronic states. A charge counts only if it stays at the defect, and its periodic images are removed by this study's own solution of Komsa and Pasquarello's model for layered dielectrics. The single points are only of the charges that HSE06 holds. So small a cell can't show a shallow level. A layer's band edges are calculated apart, in the same functional on a k-mesh, and lined up by the potential at its inner atoms. They are the bulk material's, and lack a thin layer's confinement, though a monolayer's are those of the lone sheet. A crystal's have r²SCAN's shift from spin–orbit coupling, which nothing else has, and a glass's lie in the tails of its bands. No energy has vibrations or temperature.", "known_errors": "Against 10 measured activation energies of H₂'s reaction with dangling bonds and of the H's loss, with zero-point terms, HSE06 was 0.35 eV off on average (16% of their size). That missed our marks, but beat predicting no change between like cases. The others' mean misses were: HISS 0.36 eV (17%), r²SCAN 0.39 eV (18%). At the Si and Ge of a channel, its barriers counted from H₂ in the gas were on average 0.33 eV too low (21%), and its energies to free an H atom 0.48 eV too high (18%). Some of the measured barriers count from H₂ dissolved in the oxide, which could move that first error by 0.1 eV (6%) either way. Those are all in Si, SiGe, SiC or SiO₂, and no other material's, passivant's or step's energy was checked. r²SCAN's anharmonic X–H stretches were on average 2.6% from 12 measured ones, some of them on free surfaces. That failed our check, as it did no better between like cases than predicting no change. Against 10 measured levels of dangling bonds at Si and SiC under SiO₂, HSE06 was 0.58 eV off on average (28% of the gap). That failed our check, as it did no better between like cases than predicting no change. On Si its +1/0 levels were on average 0.31 eV too low (28%), and its 0/−1 levels 0.13 eV too high (12%). On SiC those of a C adatom over a second-layer C, which may not be the measured centre, were 2.01 eV too high (62%). Against 46 measured levels of main-group defects in bulk crystals, placed in the middle of such stacks' channels, HSE06 gave a value for 43, and was 0.13 eV off on average (7% of the gap). That missed our marks, but beat predicting no change between like cases. Against 24 measured levels of transition metals placed likewise, HSE06 was 0.18 eV off on average (13% of the gap). That passed our check. Against 9 measured levels in insulators, which are less surely assigned, HSE06 gave a value for 7, and was 0.54 eV off on average (8% of the insulator's calculated gap), mostly too low. That missed our marks, but beat predicting no change between like cases. Against 36 measured valence offsets at insulators, HSE06 was 0.73 eV off on average (36% of their size), mostly too low. That missed our marks, but beat predicting no change between like cases. HSE06's isotropic hyperfine couplings were a median of 22% from 9 measured ones. That missed our marks, but beat predicting no change between like cases. A 4×4 k-mesh moved r²SCAN's formation energies of seven defects by up to 0.03 eV (about 1%) in a stack on Si that is 12 Å wide, and a Si vacancy's by 0.18 eV (about 5%) in one of 11 Å. The search for forms had one round unless the method says two, and it can miss a lower one, above all in a glass. After one round, a harder search put some charge over 0.1 eV lower in r²SCAN in 18 of 70 random defects, by 0.55 eV on average (19% of those formation energies) and up to 1.3. After two, a third round did so in 8 of 50 others, by 0.47 eV on average (23% of those formation energies) and up to 1.0. A state with fewer than two unpaired electrons had our DFT code's light search for lower electronic states, and its standard one lowered none of 180 such states. In 139 defects, VASP's r²SCAN levels on the same structures differed by 0.02 eV on average (0.8% of the first layer's HSE06 gap). In 73 cases drawn at random, a wider search from another seed found a passivated form over 0.1 eV lower in r²SCAN for 21, by up to 3.44 eV (74% of its binding energy). In 69 cases, VASP's r²SCAN binding energy on the same structures differed by 0.03 eV on average (0.5%).", "notes": ["Bare: At a level outside the gap of bixbyite In₂O₃, one of the two charges would in time give its carrier to those bands. It stays at the defect here, since this thin cell's gap is wider or its own atoms hold it.", "With the passivant: In HSE06 these atoms have left their sites in the clean stack, by up to 2.2 Å: in charge +1, Al156. The energies and levels of such a charge include that rearrangement.", "With the passivant: Other charges were tried only in r²SCAN, which gave none that HSE06 took up. This cell can't show a shallow level.", "With the passivant: The defect may have further levels in its own layer's wider gap, since a charge whose orbital lies in the bands of bixbyite In₂O₃ can't be kept on it here.", "Bare: In a separate study of the same states, a cell of twice the area moved HSE06's level +2/+1 by +0.40 eV (15% of the gap). So the levels aren't converged to better than that."], "conventions": "Edges, levels and orbitals count from each functional's own valence edge of bixbyite In₂O₃, where that layer comes nearest to the bare defect. A built-in field makes that edge vary with depth, which moves any energy that changes the charge. A binding energy is what it takes to remove the passivant, and a reaction energy is negative where passivation gives energy off. An energy at an edge or at mid-gap has the Fermi level there in bixbyite In₂O₃, and each defect in its lowest held charge. Atoms keep their numbers in the clean stack, added ones follow those, and z runs across the layers. Each near atom is at its periodic image nearest the defect, so a bond may cross the cell's edge. An IAO charge is an atom's charge in our DFT code's intrinsic atomic orbitals.", "band_edges_eV": {"HSE06": {"bixbyite In₂O₃": {"valence": 0.0, "conduction": 2.6}, "amorphous Al₂O₃": {"valence": -0.17, "conduction": 5.26}}, "HISS": {"bixbyite In₂O₃": {"valence": 0.0, "conduction": 3.55}, "amorphous Al₂O₃": {"valence": -0.26, "conduction": 6.25}}, "TASK": {"bixbyite In₂O₃": {"valence": 0.0, "conduction": 2.67}, "amorphous Al₂O₃": {"valence": -0.13, "conduction": 5.99}}, "r²SCAN": {"bixbyite In₂O₃": {"valence": 0.0, "conduction": 1.67}, "amorphous Al₂O₃": {"valence": -0.05, "conduction": 4.32}}, "G₀W₀ from HSE06, in the bulk crystal, on HSE06's scale, with no like correction to the defect's levels": {"known_error": "G₀W₀'s edges aren't shown to be better than the hybrids'. It has no vertex terms or vibrations, its gap of Si is 1.41 eV, or 26% over the 1.12 measured at room temperature, and a start from r²SCAN made seven crystals' gaps 6 to 15% narrower.", "bixbyite In₂O₃": {"valence": -0.86, "conduction": 2.54}}}, "binding_energy_eV": {"against a free Cl atom": {"with both in charge +1": {"HSE06": 5.03, "HISS": 5.55, "r²SCAN": 5.07}, "at the valence edge": {"r²SCAN": 3.32}, "at mid-gap": {"HSE06": 3.68, "HISS": 4.04, "r²SCAN": 4.15}, "at the conduction edge": {"HSE06": 4.38, "HISS": 4.55, "r²SCAN": 4.61}}}, "effect on the gap of bixbyite In₂O₃": {"bare, it has a deep level in the gap; with the passivant, it has the charge +1 across the gap, as a fixed charge or an ionised donor": ["HSE06", "HISS", "r²SCAN"]}, "lowest_held_charges_as_the_Fermi_level_rises_through_that_gap": {"bare": {"HSE06": ["+2", "0"], "HISS": ["+2", "0"], "TASK": ["+2", "0"], "r²SCAN": ["+2", "0"]}, "passivated": {"HSE06": ["+1"], "HISS": ["+1"], "r²SCAN": ["+1"]}}, "charge_transition_levels_eV": {"bare": {"+2/0": {"HSE06": 2.3, "HISS": 2.91, "TASK": 1.67, "r²SCAN": 1.48}, "+1/0, which are never the lowest together in HSE06": {"HSE06": 1.95, "HISS": 2.54, "TASK": 1.3, "r²SCAN": 1.2}}, "passivated": "No deep level was found."}, "agreement_of_the_functionals": {"spread_of_the_binding_energy_at_mid-gap": "0.47 eV, or 13% of HSE06's binding energy", "all_give_the_reaction_with_the_elements_one_sign": true, "all_give_one_effect_on_the_gap": true}, "bare_at_mid-gap_in_HSE06": [{"charge": "+2", "net_spin_moment_mu_B": 0, "atoms": [{"atom": "Al151", "bonds_angstrom": {"O115": 1.712, "O190": 1.717, "O193": 1.822, "O227": 1.91}, "bond_angles_degrees": [90.6, 95.3, 96.9, 113.9, 118.2, 141.2], "iao_charge": 1.34, "iao_charge_in_the_clean_stack": 1.31}, {"atom": "In48", "bonds_angstrom": {"O100": 2.069, "O114": 2.108, "O97": 2.129, "O193": 2.155, "O206": 2.201}, "iao_charge": 1.25, "iao_charge_in_the_clean_stack": 1.26}, {"atom": "In44", "bonds_angstrom": {"O102": 2.051, "O227": 2.087, "O99": 2.108, "O216": 2.132, "O88": 2.244}, "iao_charge": 1.26, "iao_charge_in_the_clean_stack": 1.28}, {"atom": "In41", "bonds_angstrom": {"O88": 2.116, "O113": 2.152, "O101": 2.155, "O85": 2.165, "O104": 2.172}, "iao_charge": 1.26, "iao_charge_in_the_clean_stack": 1.25}, {"atom": "O227", "bonds_angstrom": {"Al140": 1.869, "Al151": 1.91, "In44": 2.087}, "bond_angles_degrees": [102.3, 125.2, 127.7], "iao_charge": -0.84, "iao_charge_in_the_clean_stack": -0.86}, {"atom": "In43", "bonds_angstrom": {"O103": 2.084, "O219": 2.099, "O114": 2.12, "O85": 2.186, "O98": 2.205}, "iao_charge": 1.26, "iao_charge_in_the_clean_stack": 1.26}, {"atom": "O113", "bonds_angstrom": {"Al130": 1.781, "Al143": 1.919, "In41": 2.152}, "bond_angles_degrees": [102.5, 124.4, 130.4], "iao_charge": -0.85, "iao_charge_in_the_clean_stack": -0.85}, {"atom": "Al156", "bonds_angstrom": {"O171": 1.766, "O117": 1.777, "O199": 1.782, "O180": 1.801}, "bond_angles_degrees": [87.8, 92.4, 105.5, 107.4, 108.2, 151.6], "iao_charge": 1.33, "iao_charge_in_the_clean_stack": 1.31}], "distances_across_the_defect_angstrom": {"Al151–In48": 3.31, "Al151–In44": 3.59, "In48–In44": 4.4}, "new_bonds_angstrom": {"Al151–O227": 1.91}, "broken_bonds_angstrom": {"In41–O227": 2.87, "In43–O113": 2.77, "Al156–O206": 2.8}, "largest_move_of_a_host_atom_angstrom": {"within 5 Å": 0.93, "beyond": 0.17}, "included_correction_for_periodic_images_eV": 0.31}], "passivated_in_HSE06": [{"charge": "+1", "net_spin_moment_mu_B": 0, "atoms": [{"atom": "Cl231", "bonds_angstrom": {"Al151": 2.269, "In48": 2.614, "In44": 2.642}, "bond_angles_degrees": [81.6, 107.9, 113.0], "iao_charge": -0.12}, {"atom": "In45", "bonds_angstrom": {"O104": 2.091, "O97": 2.098, "O118": 2.109, "O86": 2.148, "O190": 2.15}, "iao_charge": 1.28, "iao_charge_in_the_clean_stack": 1.28}, {"atom": "O194", "bonds_angstrom": {"Al127": 1.747, "Al121": 1.9, "In42": 2.144}, "bond_angles_degrees": [92.7, 120.0, 132.0], "iao_charge": -0.89, "iao_charge_in_the_clean_stack": -0.85}, {"atom": "O116", "bonds_angstrom": {"Al159": 1.703, "Al153": 1.79, "Al160": 1.929}, "bond_angles_degrees": [91.4, 111.4, 130.3], "iao_charge": -0.89, "iao_charge_in_the_clean_stack": -0.88}, {"atom": "Al127", "bonds_angstrom": {"O188": 1.715, "O194": 1.747, "O216": 1.756, "O118": 1.841}, "bond_angles_degrees": [90.9, 102.8, 102.9, 110.4, 110.6, 136.6], "iao_charge": 1.3, "iao_charge_in_the_clean_stack": 1.31}, {"atom": "O117", "bonds_angstrom": {"Al121": 1.76, "In46": 2.074, "In42": 2.078}, "bond_angles_degrees": [99.3, 106.8, 150.1], "iao_charge": -0.87, "iao_charge_in_the_clean_stack": -0.89}, {"atom": "Al156", "bonds_angstrom": {"O171": 1.742, "O180": 1.804, "O196": 1.809, "O199": 1.851, "O221": 1.98}, "iao_charge": 1.3, "iao_charge_in_the_clean_stack": 1.31}, {"atom": "Al121", "bonds_angstrom": {"O117": 1.76, "O180": 1.865, "O194": 1.9, "O171": 2.04}, "iao_charge": 1.3, "iao_charge_in_the_clean_stack": 1.29}], "new_bonds_angstrom": {"In44–Cl231": 2.64, "In46–O117": 2.07, "In48–Cl231": 2.61, "O116–Al160": 1.93, "Al121–O171": 2.04, "Al127–O194": 1.75, "Al130–O219": 2.02, "Al156–O221": 1.98}, "broken_bonds_angstrom": {"In45–O194": 2.97, "O116–Al127": 3.19, "O117–Al156": 3.81, "Al121–O188": 3.49, "Al133–O196": 3.27, "Al148–O210": 2.37, "Al150–O165": 2.6, "Al150–O196": 3.32, "Al156–O206": 4.66, "Al164–O171": 2.97}, "largest_move_of_a_host_atom_angstrom": {"within 5 Å": 2.23, "beyond": 0.87}, "included_correction_for_periodic_images_eV": -0.11, "near_atoms_angstrom": {"Cl231": [0.0, 0.0, 0.0], "Al151": [0.88, 1.94, 0.78], "In48": [-1.61, 1.66, -1.22], "In44": [1.77, -1.1, -1.62], "O193": [-0.59, 2.83, 0.71], "O115": [1.66, 1.43, 2.2], "O227": [3.08, 0.15, -0.57], "O206": [-3.12, 0.55, -0.28], "O117": [-2.16, -2.35, -0.49], "O216": [2.15, -2.53, -0.11], "O102": [0.18, -1.9, -2.73], "O190": [2.01, 2.72, -0.22], "O217": [0.34, -0.54, 3.5], "O100": [-2.15, 0.44, -2.83], "Al161": [1.98, -0.13, 3.03], "O97": [-0.3, 2.68, -2.54], "O180": [-0.89, -2.75, 2.49], "Al121": [-1.72, -3.31, 0.92], "In46": [-3.49, -1.1, -1.48], "O194": [-0.3, -4.05, -0.1], "O199": [-2.68, -0.52, 3.08], "In42": [-1.18, -3.45, -1.96], "Al127": [1.34, -3.97, 0.5], "In45": [1.08, 4.0, -1.67], "Al156": [-2.44, -2.35, 3.31], "O171": [-3.41, -2.77, 1.92], "O104": [2.57, 3.11, -2.84], "Al159": [3.61, -2.34, 2.99], "O221": [-1.43, -1.61, 4.84], "O188": [1.24, -4.81, 1.99], "O119": [-2.66, -4.85, 0.89], "O86": [0.24, -4.72, -3.04], "O118": [2.44, -5.05, -0.5], "O116": [4.1, -3.7, 2.09], "Al160": [-4.32, -4.2, 1.42], "O196": [-2.74, -3.6, 4.58], "Al153": [3.98, 4.95, 3.05]}}], "higher_forms_with_the_passivant": {"charge +1": {"r²SCAN": [{"eV_higher": 0.28, "net_spin_moment_mu_B": 0, "new_bonds_angstrom": {"In44–Cl231": 2.62, "In48–Cl231": 2.7, "Al151–Cl231": 2.23}, "broken_bonds_angstrom": {"Al156–O206": 2.72}}]}}, "charges_tried_and_not_held_with_the_passivant": {"r²SCAN": {"0": "an electron lay in the stack's own empty states, wholly or in part"}}, "run_times": ["r²SCAN relaxation in our DFT code, 29 runs (229 to 230 atoms): 56 to 327 s each on 16 vCPUs (AMD EPYC, AMD EPYC 9755, Intel Xeon, Intel Xeon 6975P-C).", "search of the defect's forms with the learned potential PET-MAD, 4 runs (229 to 230 atoms): 119 to 399 s each on 16 vCPUs (AMD EPYC, Intel Xeon).", "r²SCAN single point with a search for lower states in our DFT code, 6 runs (229 to 230 atoms): 96 to 232 s each on 16 vCPUs (AMD EPYC, AMD EPYC 9755, Intel Xeon 6975P-C).", "r²SCAN rough single points on the proposed forms in our DFT code, 8 runs (229 to 230 atoms): 33 to 122 s each on 16 vCPUs (AMD EPYC, Intel Xeon, Intel Xeon 6975P-C).", "relaxations with a learned potential, and not DFT, 8 runs (229 to 230 atoms): 8 to 15 s each on one shared H100.", "HSE06 relaxation in our DFT code, 2 runs (230 atoms): 186 to 387 s each on 16 vCPUs (AMD EPYC, Intel Xeon).", "HSE06 single point with a search for lower states in our DFT code, 2 runs (230 atoms): 371 to 810 s each on 32 vCPUs (AMD EPYC, Intel Xeon).", "HSE06 relaxation in our DFT code, 4 runs (229 atoms): 12 to 18 s each on one H200.", "HSE06 single point with a search for lower states in our DFT code, 3 runs (229 atoms): 26 to 39 s each on one H200.", "HISS single point with a search for lower states in our DFT code, 3 runs (229 atoms): 40 to 43 s each on one H200.", "HISS single point with a search for lower states in our DFT code, 2 runs (230 atoms): 462 to 923 s each on 32 vCPUs (AMD EPYC, Intel Xeon).", "TASK single point with a search for lower states in our DFT code, 4 runs (229 to 230 atoms): 94 to 265 s each on 16 vCPUs (AMD EPYC, Intel Xeon)."]}